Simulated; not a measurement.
{"series": "one dangling bond's passivants (at H168, a dangling bond on N, backed by three Ga) in a stack of HfO₂ on GaN(0001), by the passivant", "what_changes": "the passivant", "about": "These values are gathered from the members' own records, and the series may have further members that aren't given here. A pair of members is compared in the methods that have both. The methods disagree on it if two put it in opposite orders, each by more than any stated margin, and it's otherwise too close to tell if one is within that margin. Signs are counted likewise. A percentage is null where the mean size is within the margin. Agreement between methods doesn't show that they're right.", "quantities": [{"quantity": "the energy that passivation takes up, in eV, with atoms exchanged with their elements and the Fermi level at mid-gap in GaN", "methods_and_checks": ["Plane-wave PAW DFT, with waves that fade out about a cutoff of 510 eV and end at 561, the one k-point (¼, ¼, ¼) and 0.01 eV of Gaussian smearing. The meta-GGA r²SCAN and the screened hybrid HSE06 each relaxed all the atoms, at a fixed lattice. The learned potential PET-MAD proposed the forms. Each defect is in its lowest held charge, and a group such as OH is whole unless a note says otherwise. A layer's band edges are calculated apart, in the same functional on a k-mesh, and lined up by the potential at its inner atoms. They are the bulk material's, and lack a thin layer's confinement, though a monolayer's are those of the lone sheet. A crystal's have r²SCAN's shift from spin–orbit coupling, which nothing else has, and a glass's lie in the tails of its bands. Against 10 measured activation energies of H₂'s reaction with dangling bonds and of the H's loss, with zero-point terms, HSE06 was 0.35 eV off on average (16% of their size). That missed our marks, but beat predicting no change between like cases. The others' mean misses were: HISS 0.36 eV (17%), r²SCAN 0.39 eV (18%). At the Si and Ge of a channel, its barriers counted from H₂ in the gas were on average 0.33 eV too low (21%), and its energies to free an H atom 0.48 eV too high (18%). Some of the measured barriers count from H₂ dissolved in the oxide, which could move that first error by 0.1 eV (6%) either way. Those are all in Si, SiGe, SiC or SiO₂, and no other material's, passivant's or step's energy was checked. r²SCAN's anharmonic X–H stretches were on average 2.6% from 12 measured ones, some of them on free surfaces. That failed our check, as it did no better between like cases than predicting no change. Against 10 measured levels of dangling bonds at Si and SiC under SiO₂, HSE06 was 0.58 eV off on average (28% of the gap). That failed our check, as it did no better between like cases than predicting no change. On Si its +1/0 levels were on average 0.31 eV too low (28%), and its 0/−1 levels 0.13 eV too high (12%). On SiC those of a C adatom over a second-layer C, which may not be the measured centre, were 2.01 eV too high (62%). On the hollow site, which was tried afterwards, its +1/0 level was 0.43 eV too low (13%), and its 0/−1 level 0.92 eV too high (28%). Against 46 measured levels of main-group defects in bulk crystals, placed in the middle of such stacks' channels, HSE06 gave a value for 43, and was 0.13 eV off on average (7% of the gap). That missed our marks, but beat predicting no change between like cases. Against 24 measured levels of transition metals placed likewise, HSE06 was 0.18 eV off on average (13% of the gap). That passed our check. Against 9 measured levels in insulators, which are less surely assigned, HSE06 gave a value for 7, and was 0.54 eV off on average (8% of the insulator's calculated gap), mostly too low. That missed our marks, but beat predicting no change between like cases. Against 36 measured valence offsets at insulators, HSE06 was 0.73 eV off on average (36% of their size), mostly too low. That missed our marks, but beat predicting no change between like cases. HSE06's isotropic hyperfine couplings were a median of 22% from 9 measured ones. That missed our marks, but beat predicting no change between like cases. For HfO₂ on GaN(0001), the HSE06 barrier for holes from GaN into amorphous HfO₂, at its (0001) face, is 0.45 eV (75%) over the median of 5 laboratories' measurements, which span 1.1 eV. For HfO₂ on GaN(0001), the HSE06 barrier for holes from GaN into amorphous HfO₂, at its (000-1) face, is 0.71 eV (51%) under one laboratory's measurement."], "members": [{"member": "H", "note": "At mid-gap HSE06 has the charge −1 when bare, and 0 with the passivant.", "HSE06": -1.87, "HISS": -1.98, "r²SCAN": -1.65}, {"member": "O in place of the N", "note": "At mid-gap HSE06 has the charge −1 when bare, and 0 with the passivant.", "HSE06": -3.93, "HISS": -4.05, "r²SCAN": -3.76}], "agreement": {"margin": 0.05, "all methods": {"on_each_member's_sign": {"agree": 2, "disagree": 0}, "on_each_pair's_order": {"agree": 1, "disagree": 0}}, "HISS against HSE06": {"on_each_member's_sign": {"agree": 2, "disagree": 0}, "on_each_pair's_order": {"agree": 1, "disagree": 0}, "mean_difference": -0.115, "mean_absolute_difference_as_percent_of_the_mean_size": 4.0, "mean_absolute_difference_in_changes_between_members_as_percent_of_their_mean_size": 0.5}, "r²SCAN against HSE06": {"on_each_member's_sign": {"agree": 2, "disagree": 0}, "on_each_pair's_order": {"agree": 1, "disagree": 0}, "mean_difference": 0.195, "mean_absolute_difference_as_percent_of_the_mean_size": 6.7, "mean_absolute_difference_in_changes_between_members_as_percent_of_their_mean_size": 2.4}}}]}